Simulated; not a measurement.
{"formula": "Si(SO4)2", "space_group": "C2/m", "property": "phonon spectrum", "method": {"name": "harmonic phonons by finite displacements in r²SCAN+rVV10", "program": "The DFT code for the forces and phonopy 4.13 for the interpolation, with our own scripts for the force constants and sums", "known_error": "In our tests of r²SCAN on insulators without moments, the highest optical frequency at Γ, without any longitudinal shift, was typically 1.3% from the measured one (91 crystals) and the entropy at 298 K 1.2% (62), with nine in ten within about 6 and 4%, but one soft polar mode was 30% too low."}, "notes": ["The force constants are from frozen waves at 9 distinct wavevectors, on a superlattice that is at least 13 Å across.", "The LO–TO splitting is from Born charges and ε∞ found by perturbation theory with r²SCAN.", "The optical frequencies at Γ are without the shift of the longitudinal modes.", "The sums over the modes are given whether or not the crystal survives to each temperature, and leave out anharmonicity and thermal expansion.", "An instability between the calculated wavevectors could be missed, as could a weak one to a uniform strain.", "The Debye temperature is that of a Debye spectrum with the same mean frequency, and can lie far from the usual one, which rests on the sound waves.", "Wavevectors q are in the reciprocal axes of the conventional cell.", "The remaining notes are on the crystal's structure and ground state.", "The gap in r²SCAN+rVV10 is typically 20 to 30% too narrow, by our tests."], "caution": "Some of these results are doubtful; see the notes after them.", "values": {"has_imaginary_modes": null, "highest_frequency_cm-1": 1449, "optical_frequencies_at_gamma_cm-1": [67, 157, 178, 203, 282, 291, 319, 327, 328, 386, 387, 414, 422, 553, 560, 569, 608, 608, 644, 718, 747, 762, 916, 922, 928, 989, 1060, 1097, 1398, 1402], "highest_longitudinal_frequency_at_gamma_cm-1": 1448, "frequencies_at_zone_boundary_cm-1": {"q = (1/2, 1/2, 0)": [22, 42, 62, 71, 160, 174, 203, 281, 298, 318, 324, 330, 386, 387, 415, 426, 557, 565, 570, 605, 609, 647, 721, 747, 784, 911, 924, 930, 1029, 1061, 1097, 1409, 1416], "q = (1, 0, 0)": [53, 55, 60, 85, 163, 171, 208, 278, 303, 316, 324, 329, 382, 390, 415, 428, 562, 564, 572, 597, 611, 649, 723, 750, 807, 892, 926, 935, 1024, 1062, 1093, 1387, 1448], "q = (1, 0, 1/2)": [86, 104, 121, 123, 151, 221, 245, 246, 258, 307, 340, 357, 376, 403, 410, 445, 496, 535, 598, 603, 618, 658, 738, 764, 769, 918, 931, 934, 991, 1124, 1166, 1396, 1411], "q = (1/2, 1/2, 1/2)": [87, 91, 111, 123, 147, 219, 247, 248, 257, 306, 341, 356, 376, 398, 418, 451, 497, 537, 591, 610, 616, 660, 734, 761, 781, 915, 929, 936, 988, 1115, 1188, 1394, 1405], "q = (0, 0, 1/2)": [88, 90, 90, 123, 144, 219, 247, 249, 256, 304, 342, 355, 377, 391, 425, 458, 498, 539, 587, 615, 616, 663, 730, 753, 806, 917, 928, 930, 985, 1101, 1222, 1392, 1401]}, "dispersion_cm-1": {"(ζ, 0, 0)": {"ζ = 0": [0, 0, 0, 67, 157, 178, 203, 282, 291, 319, 327, 328, 387, 391, 414, 422, 553, 568, 585, 608, 608, 644, 724, 747, 820, 916, 928, 944, 989, 1060, 1104, 1402, 1447], "ζ = 1/2*": [37, 53, 63, 73, 161, 170, 203, 281, 296, 317, 327, 328, 384, 390, 415, 426, 557, 566, 579, 602, 610, 646, 722, 747, 813, 903, 927, 940, 1006, 1061, 1099, 1394, 1447], "ζ = 1": [53, 55, 60, 85, 163, 171, 208, 278, 303, 316, 324, 329, 382, 390, 415, 428, 562, 564, 572, 597, 611, 649, 723, 750, 807, 892, 926, 935, 1024, 1062, 1093, 1387, 1448]}, "(0, ζ, 0)": {"ζ = 0": [0, 0, 0, 67, 160, 178, 203, 282, 291, 322, 327, 328, 386, 387, 414, 426, 553, 560, 569, 608, 608, 649, 718, 747, 762, 916, 922, 928, 1054, 1060, 1097, 1398, 1402], "ζ = 1/2*": [17, 48, 59, 64, 161, 173, 204, 281, 298, 319, 326, 327, 378, 394, 415, 427, 557, 563, 566, 602, 610, 649, 721, 748, 778, 907, 926, 931, 1039, 1061, 1094, 1393, 1423], "ζ = 1": [53, 55, 60, 85, 163, 171, 208, 278, 303, 316, 324, 329, 382, 390, 415, 428, 562, 564, 572, 597, 611, 649, 723, 750, 807, 892, 926, 935, 1024, 1062, 1093, 1387, 1448]}, "(0, 0, ζ)": {"ζ = 0": [0, 0, 0, 67, 157, 178, 203, 288, 291, 319, 327, 328, 387, 414, 422, 494, 553, 563, 591, 608, 608, 644, 729, 747, 816, 916, 924, 928, 989, 1060, 1216, 1402, 1403], "ζ = 1/4*": [33, 57, 78, 144, 169, 205, 227, 248, 280, 287, 329, 356, 380, 419, 420, 446, 521, 555, 595, 605, 618, 655, 721, 767, 810, 916, 923, 935, 988, 1081, 1221, 1396, 1403], "ζ = 1/2": [88, 90, 90, 123, 144, 219, 247, 249, 256, 304, 342, 355, 377, 391, 425, 458, 498, 539, 587, 615, 616, 663, 730, 753, 806, 917, 928, 930, 985, 1101, 1222, 1392, 1401]}}, "density_of_states": {"bin_width_cm-1": 100, "percent_of_modes": [9, 7, 13, 12, 8, 9, 9, 8, 1, 10, 4, 3, 0, 3, 4]}, "mean_frequency_cm-1": 567, "mean_frequency_by_element_cm-1": {"Si": 481, "S": 677, "O": 550}, "debye_temperature_of_the_mean_frequency_K": 1088, "widest_gap_cm-1": 165, "branch_groups": [{"branches": 21, "range_cm-1": [0, 627], "kinetic_energy_percent": {"O": 76, "S": 15}}, {"branches": 1, "range_cm-1": [644, 663], "kinetic_energy_percent": {"O": 87, "Si": 12}}, {"branches": 1, "range_cm-1": [712, 738], "kinetic_energy_percent": {"O": 46, "Si": 41, "S": 13}}, {"branches": 2, "range_cm-1": [745, 863], "kinetic_energy_percent": {"O": 72, "Si": 14, "S": 14}}, {"branches": 3, "range_cm-1": [892, 960], "kinetic_energy_percent": {"O": 78, "S": 21}}, {"branches": 1, "range_cm-1": [984, 1054], "kinetic_energy_percent": {"O": 56, "S": 36}}, {"branches": 2, "range_cm-1": [1060, 1222], "kinetic_energy_percent": {"O": 66, "S": 32}}, {"branches": 2, "range_cm-1": [1387, 1449], "kinetic_energy_percent": {"O": 57, "S": 42}}], "zero_point_energy_meV_per_atom": 105.5, "vibrational_free_energy_meV_per_atom": {"50 K": 105, "100 K": 104, "200 K": 97, "298 K": 85, "600 K": 19, "1000 K": -117}, "vibrational_entropy_J_per_K_mol_atoms": {"50 K": 1.4, "100 K": 3.9, "200 K": 9.3, "298 K": 14.3, "600 K": 26.8, "1000 K": 38.1}, "isochoric_heat_capacity_J_per_K_mol_atoms": {"50 K": 2.3, "100 K": 5.2, "200 K": 10.7, "298 K": 14.6, "600 K": 20.7, "1000 K": 23.2}, "isochoric_specific_heat_at_298_K_J_per_g_K": 0.732, "mean_on_site_force_constant_N_per_m": {"Si": 492, "S": 1252, "O": 404}, "rms_displacement_along_one_axis_at_298_K_Å": null, "rms_displacement_along_one_axis_at_0_K_Å": null, "rms_displacement_by_axis_at_298_K_Å": null}, "structure": {"cell": {"a": 8.756, "b": 6.89, "c": 4.324, "beta": 96.12}, "sites": [["Si", "2a", 0, 0, 0], ["S", "4i", 0.1969, 0, 0.65], ["O", "4i", 0.1589, 0, 0.3065], ["O", "4i", 0.357, 0, 0.7303], ["O", "8j", 0.1071, 0.1643, 0.7921]], "relaxed_in": "r²SCAN+rVV10", "starting_structure": "a calculated one from the Alexandria database"}, "ground_state": {"method": "r²SCAN+rVV10", "program": "dft", "energy_above_hull_meV_per_atom": 96, "magnetic_order": "none"}, "notes_on_the_results": {"notes": ["No mode is imaginary at the wavevectors that were calculated. Between them the interpolation dips to 12i cm⁻¹ in a few modes, which is probably its own error. Calculated directly at q = (0, 1/3, 0), where it gave 12i, the lowest mode is 27 cm⁻¹.", "The zone's boundary is listed only where a wave doubles the cell. The softest mode there has 58% of its kinetic energy on O, 29% on S and 13% on Si.", "The displacements are unsettled and may be far off, and the sums at 50 to 200 K are less sure than the rest, since they rest on the longest waves, which the interpolation makes too soft.", "A mode at Γ or on the zone's boundary is too soft, beside the calculation's noise, to be sure of its frequency or that it's real.", "The dispersion's lines are in the reciprocal axes of the conventional cell, and run from Γ up to the wave that doubles the primitive cell. A point with * is interpolated, which is least sure for the lowest branches, and can make a real mode imaginary. At ζ = 0 the longitudinal modes have their shift for that direction. Here the interpolation may well make the lowest modes too soft.", "The remaining notes are on the crystal's structure and ground state.", "The crystal's relaxation moved far from the starting structure.", "The crystal lies 96 meV per atom above another structure of this formula, one from our own calculations in space group R-3, whose strongest bonds, judged by their lengths, form layers."]}, "run_times": {"this_property": ["r²SCAN+rVV10 single point, 93 runs: from 8 s (11 atoms, 64 k-points) to 39 s (22 atoms, 32 k-points) on 4 vCPUs, summing to 33 min.", "r²SCAN+rVV10 single point, 46 runs: from 6 s to 31 s (both of those: 44 atoms, 16 k-points) on 16 vCPUs, summing to 10 min.", "r²SCAN DFPT permittivity and Born charges with their ground state (11 atoms, 64 k-points, further k-points of its own for the field's response): 8 s on 16 vCPUs (Intel Xeon).", "phonopy, phonon spectrum and thermal properties from given force constants (11 atoms): 4 s on 4 vCPUs (AMD EPYC).", "phonopy, phonon density of states from given force constants (11 atoms): 3 s on 4 vCPUs (AMD EPYC).", "phonopy, phonon dispersion from given force constants (11 atoms): 2 s on 4 vCPUs (AMD EPYC).", "Together these used 5.0 vCPU-hours."]}}